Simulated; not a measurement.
{"formula": "LuCuS2", "space_group": "Pnma", "property": "band gap", "method": {"name": "HSE06, without phonons or spin–orbit coupling, but for the values that name the coupling", "program": "dft", "known_error": "In our tests on 80 compounds of Cu or Ag, HSE06 missed the measured gap by 0.35 eV on average, and was usually too narrow."}, "notes": ["HSE06's band edges were sought on its k-mesh, at points where the ground state's bands lie at or near their edges, and where its own levels pointed to a narrower gap. So a place that symmetry doesn't fix is usually taken from those bands, and is only rough.", "Coordinates of k are in the reciprocal axes of the conventional cell."], "structure": {"cell": {"a": 13.126, "b": 3.876, "c": 6.192}, "sites": [["Lu", "4c", 0.1342, 0.25, -0.001], ["Cu", "4c", 0.4539, 0.25, 0.117], ["S", "4c", 0.2937, 0.25, 0.2626], ["S", "4c", 0.4599, 0.25, 0.7407]], "relaxed_in": "r²SCAN", "starting_structure": "a measured one from the Crystallography Open Database"}, "values": {"band_gap_eV": 2.71, "gap_type": "indirect", "valence_top_at": "Γ", "conduction_bottom_at": "near k = (0, 0, 0.3)", "least_direct_gap_eV": 2.78, "least_direct_gap_at": "Γ", "band_gap_with_spin_orbit_eV": 2.7}, "ground_state": {"method": "r²SCAN", "program": "dft", "energy_above_hull_meV_per_atom": 0, "band_gap_eV": 1.93, "magnetic_order": "none"}, "notes_on_the_results": {"notes": ["The gap with spin–orbit coupling is HSE06's, less the 0.01 eV that the coupling takes from the gap in r²SCAN on this structure."]}, "run_times": {"this_property": ["HSE06 single point with band energies (16 atoms, 30 k-points, bands at 6 k-points): 31 s on 16 vCPUs (AMD EPYC).", "r²SCAN+SOC single point with band energies (16 atoms, 30 k-points, with a search for the band edges over many further k-points): 25 s on 16 vCPUs (AMD EPYC).", "Together these used 15 vCPU-minutes.", "Of these, the runs added for a study of the band edges with spin–orbit coupling (methods run: r²SCAN+SOC) used 6.7 vCPU-minutes.", "A calculation may also rest on runs that weren't added for it."]}}